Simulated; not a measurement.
{"formula": "CeNdBr5", "space_group": "P2_1/m", "property": "effective masses", "method": {"name": "r²SCAN+rVV10 without spin–orbit coupling or phonons, as the bare bands' conductivity masses, averaged over each edge's carriers at 300 K", "program": "Our DFT code and BoltzTraP2 26.3.1"}, "notes": ["A carrier's mass is the harmonic mean over directions.", "The distance to the next band is the least at one k-point, among the states within 0.1 eV of the edge.", "The masses are averaged over magnetic domains.", "A density-of-states mass is that of one band with both spins which would hold as many carriers.", "Real 4f levels, which are left out, can lie within the gap, and then take the place of a band edge.", "The moments are held in their order, which a real crystal may have lost at 300 K. Another order, even of nearly the same energy, can halve or double a heavy mass.", "Values are capped at 50 mₑ. A heavier mass is only rough, and the interpolation's noise can make it far too light.", "Coordinates of k are in the reciprocal axes of the conventional cell.", "The remaining notes are on the crystal's structure and ground state.", "Nd is calculated as trivalent, with its 4f electrons held in the core, so their moment and levels are left out. Its PAW file is pslibrary's, regenerated with an added f projector that was set by agreement with VASP.", "r²SCAN+rVV10 can choose the wrong magnetic order, or give one to a crystal that really has none."], "caution": "Some of these results are doubtful; see the notes after them.", "structure": {"cell": {"a": 7.794, "b": 4.172, "c": 13.392, "beta": 88.7}, "sites": [["Ce", "2e", 0.0676, 0.25, 0.1621], ["Nd", "2e", 0.576, 0.25, 0.6573], ["Br", "2e", 0.1576, 0.25, 0.932], ["Br", "2e", 0.3086, 0.25, 0.49], ["Br", "2e", 0.6687, 0.25, 0.2743], ["Br", "2e", 0.6493, 0.25, 0.875], ["Br", "2e", 0.954, 0.25, 0.6729]], "relaxed_in": "r²SCAN+rVV10", "starting_structure": "a calculated one from the Alexandria database"}, "values": {"electron_mass_mₑ": 13, "electron_masses_by_direction_mₑ": {"along b": 5.1, "at 11° from a": 46, "at 11° from the normal to the ab plane": "over 50"}, "electron_density_of_states_mass_mₑ": 9.2, "effective_density_of_conduction_states_at_300_K_per_cm3": 7e+20, "conduction_bottom_at": "near k = (0.46, 0.08, 0.25)", "distance_to_the_next_conduction_band_of_its_spin_eV": 0.01, "distance_to_the_conduction_bottom_of_the_other_spin_eV": 0.13, "hole_mass_mₑ": 6.6, "hole_masses_by_direction_mₑ": {"at 3° from a": 4.4, "along b": 5.4, "at 3° from the normal to the ab plane": 23}, "hole_density_of_states_mass_mₑ": 6.0, "effective_density_of_valence_states_at_300_K_per_cm3": 3.7e+20, "valence_top_at": "near k = (0.01, 0.32, −0.37)", "distance_to_the_next_valence_band_of_its_spin_eV": 0.0, "distance_to_the_valence_top_of_the_other_spin_eV": 2.97}, "ground_state": {"method": "r²SCAN+rVV10", "program": "our DFT code", "energy_above_hull_meV_per_atom": 0, "magnetic_order_without_the_4f_moments_of_Nd": "ferromagnetic", "kind_of_order_is_decided_in_this_method": false}, "notes_on_the_results": {"notes": ["Electrons, whose edge lies at a point near k = (0.46, 0.08, 0.25): 5.07 mₑ along b, 46.0 at 11° from a and 120 at 11° from the normal to the ab plane, with a harmonic mean of 13.2. Their density-of-states mass, that of one band with both spins which would hold as many carriers as all their valleys do, is 9.16 mₑ. At the edge's own wavevector, the next band of its spin lies 0.04 eV higher. Among the states within 0.1 eV of the edge, that vertical distance falls to about 0.01 eV. The other spin's edge lies about 0.13 eV higher.", "HSE06 puts the conduction bottom at Γ, so the electrons' masses may differ from these.", "The gap of these bands, 0.36 eV, is well under HSE06's, 0.73, so their edges may be other states than the real ones, or have other shapes.", "The conduction band may be cerium's 4f, which r²SCAN misplaces.", "The remaining notes are on the crystal's structure and ground state.", "The crystal's strongest bonds, judged by their lengths, formed layers before its relaxation, and now form a three-dimensional network.", "r²SCAN leaves the 4f electron of trivalent Ce at the Fermi level, which can make an insulator a metal. A partly filled 4f shell has several states in r²SCAN, and a calculation can end in one that is up to 0.1 eV per atom above the lowest. Nd is really divalent in salts such as its diiodide, but is held trivalent here. This crystal's salt-forming anions can't take three electrons from each Nd, so it may really hold Nd²⁺, with another gap, volume and energy, or lie above a mixture that does.", "The magnetic order is undecided, since the lowest states are too close to rank with confidence.", "A distortion to a lower symmetry shifts atoms by up to 0.03 Å, which is averaged out in the structure that is given."], "on_the_method": {"known_error": "We have no test on magnets or on bands as narrow as its electrons' and holes', whose masses depend strongly on the functional, and whose real carriers often hop as small polarons."}}, "run_times": {"this_property": ["Our DFT code, r²SCAN+rVV10 single point with band energies, 6 runs (14 atoms, 96 k-points, spin-polarised): from 26 s (bands at 2 k-points) to 83 s (bands at 299 k-points) on 16 vCPUs (Intel Xeon), summing to 6.0 min.", "BoltzTraP2, band interpolation and Boltzmann transport (14 atoms, 12 bands, 457 irreducible k-points): 6 s on 4 vCPUs (AMD EPYC).", "Together these used 96 vCPU-minutes."]}}